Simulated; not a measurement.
{"formula": "Cu2Cd0.5Zn0.5GeTe4", "space_group": "I-42m", "property": "random alloy", "of": {"alloy": "Cu2Cd1-xZnxGeTe4", "x": 0.5}, "method": {"name": "r²SCAN+rVV10 on a special quasirandom cell of 80 atoms, at 0 K and without the entropy of mixing; the gap is HSE06's without spin–orbit coupling, self-consistent on one k-point, plus what a dense mesh adds in the end members, and with degenerate band edges averaged", "program": "The DFT code, and icet 4.0 for the arrangement", "known_error": "In our tests on 80 compounds of Cu or Ag, HSE06 missed the measured gap by 0.35 eV on average, and was usually too narrow; in 15 alloys, mostly of tetrahedral semiconductors, its bowing was 0.2 eV off on average."}, "notes": ["The gap with spin–orbit coupling is HSE06's, less the 0.15 eV that the coupling takes from the end members' gaps in r²SCAN+rVV10, in proportion.", "In our tests two codes' mixing energies differed by up to 1.3 meV per atom, which here would be 0.04 eV in the interaction parameter.", "The cell has only 10 shared sites, so it is a rough stand-in for a random alloy.", "The distances are means over each shared site's 4 nearest atoms.", "The formation energy is relative to fcc Cu, hcp Cd, hcp Zn, diamond Ge and trigonal Te.", "Coordinates of k are in the reciprocal axes of the conventional cell."], "structure": {"cell": {"a": 6.071, "c": 11.925}, "sites": [["Cu", "4d", 0, 0.5, 0.25], [{"Cd": 0.5, "Zn": 0.5}, "2a", 0, 0, 0], ["Ge", "2b", 0, 0, 0.5], ["Te", "8i", 0.2422, 0.2422, 0.3648]], "relaxed_in": "r²SCAN+rVV10", "starting_structure": "one between the relaxed Cu2CdGeTe4 and Cu2ZnGeTe4, both begun in the structure of Cu2CdGeTe4, which is a calculated one from the Materials Project"}, "values": {"band_gap_eV": 0.53, "band_gap_with_spin_orbit_eV": 0.38, "gap_type": "indirect", "valence_top_at": "Γ", "conduction_bottom_at": "zone-boundary point k = (0.5, 0.5, 0)", "least_direct_gap_eV": 0.63, "bowing_at_this_x_eV": 0.03, "end_members_gaps_in_this_structure_eV": {"Cu2CdGeTe4": 0.68, "Cu2ZnGeTe4": 0.39}, "mixing_energy_meV_per_atom": 1.0, "interaction_parameter_eV_per_shared_site": 0.033, "formation_energy_eV_per_atom": -0.201, "density_g_per_cm3": 6.04, "volume_Å3_per_atom": 27.47, "volume_above_vegards_law_percent": 0.0, "mean_nearest_neighbour_distances_Å": {"Cd–Te": 2.82, "Zn–Te": 2.66}}, "ground_state": {"method": "r²SCAN+rVV10", "program": "dft", "energy_above_hull_meV_per_atom": 14}, "notes_on_the_results": {"notes": ["Among measured and predicted phases the hull is of Cu3GeTe4 (I-42m), CdTe (F-43m), ZnTe (F-43m) and GeTe (R-3m), and lies 13 meV per atom below the end members in this structure, from which the mixing energy is taken.", "The structure is the supercell's average, in Cu2CdGeTe4's symmetry, and the atoms lie up to 0.11 Å from its sites. A learned potential took the relaxation's first steps, and DFT finished it."]}, "run_times": {"this_property": ["r²SCAN+rVV10 single point, 6 runs (8 atoms): from 6 s (36 k-points, spin-polarised) to 19 s (200 k-points) on 4 vCPUs, summing to 72 s.", "r²SCAN+rVV10 relaxation (8 atoms, 75 k-points, 5 steps): 19 s on 4 vCPUs (Intel Xeon).", "r²SCAN+rVV10 single point with band energies, 4 runs (8 atoms, 5×5×5 k-mesh): from 13 s (bands at 7 k-points) to 24 s (bands at 70 k-points) on 4 vCPUs, summing to 72 s.", "r²SCAN+rVV10+SOC single point with band energies (8 atoms, 75 k-points, bands at 9 k-points): 59 s on 4 vCPUs (Intel Xeon Platinum 8488C).", "r²SCAN+rVV10+SOC single point with density of states (8 atoms, 75 k-points, 600-point k-mesh for the density of states): 3.8 min on 4 vCPUs (Intel Xeon 6975P-C).", "The learned potential PET-MAD, first guess at the structure, which DFT may not use (8 atoms): 11 s on 4 vCPUs (AMD EPYC).", "r²SCAN+rVV10 single point, 7 runs (8 atoms): from 17 s (147 k-points, light settings) to 42 s (432 k-points) on 4 vCPUs (Intel Xeon), summing to 3.3 min.", "r²SCAN+rVV10 relaxation, 2 runs: 9 s (8 atoms, 200 k-points, 5 steps) and 2.7 min (80 atoms, 2×2×2 k-mesh, 4 steps) on 16 vCPUs (Intel Xeon).", "r²SCAN+rVV10 single point with band energies, 3 runs: from 17 s (8 atoms, 200 k-points, bands at 112 k-points) to 26 s (80 atoms, 1 k-point, bands at 2 k-points) on 16 vCPUs, summing to 63 s.", "r²SCAN+rVV10 single point with band energies, 3 runs (8 atoms): from 9 s (10 k-points, bands at 2 k-points) to 30 s (200 k-points, bands at 14 k-points) on 4 vCPUs (Intel Xeon), summing to 49 s.", "The learned potential PET-MAD, relaxations of the shaken end members, with the choice of their supercell (80 atoms): 44 s on 4 vCPUs (AMD EPYC).", "HSE06 single point with band energies, 4 runs (8 atoms, bands at 2 k-points): from 12 s (10 k-points) to 33 s (75 k-points) on 16 vCPUs, summing to 84 s.", "icet and the learned potential PET-MAD, search for a special quasirandom structure, and its relaxation to start DFT from (80 atoms): 43 s on 4 vCPUs (AMD EPYC).", "r²SCAN+rVV10+SOC single point with band energies, 2 runs (8 atoms, 10 k-points, bands at 2 k-points): 21 to 25 s each on 4 vCPUs (Intel Xeon).", "HSE06 single point with unfolded bands (80 atoms, 1 k-point, bands at 2 k-points): 30 min on 32 vCPUs (Intel Xeon).", "Together these used 19 vCPU-hours.", "Of these, the runs added for a random alloy's supercell (methods run: r²SCAN+rVV10, a learned potential, HSE06, r²SCAN+rVV10+SOC) used 18 vCPU-hours.", "A calculation may also rest on runs that weren't added for it.", "Its runs, timed or not, include those on its pure end members."]}}